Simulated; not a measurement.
{"what": "The least recoil energy that knocks AsH off a surface, as in sputtering and in the ion step of plasma atomic layer etching", "surface": "GaAs(110), with one OH on each top Ga and one H on each top As", "kick": "It's given to the group AsH, led by its As, along the outward normal.", "series": "Other records change the material, its ending, the modifier, its coverage, the kicked atoms or the angle.", "method": "Born–Oppenheimer molecular dynamics in plane-wave PAW DFT, with r²SCAN in VASP, a cutoff of 400 eV and no dipole correction. It has a shifted 2×2 mesh, Gaussian smearing of 0.08 eV, whose free energy it follows, and the PAW files As, Ga_d, H and O.", "search": "The kicked atoms are given one common velocity, and the rest start still, at 0 K. Velocity Verlet moves them on VASP's forces, with no thermostat and a time step that keeps each move under about 0.1 Å. As bonds stretch, the electrons are solved again from spin-polarised starts, and a lower state is taken. A trial near the threshold then goes back to about where that state became the lower. The energy that it still gains is added to the outward motion of the kicked atoms and their ligands. A trial ends once the leading atom has turned back, or has come clear, with whatever it carries, by 2.5 Å more than the covalent radii's sum and at least 4 Å, or by 0.8 Å less once it's over the whole slab and pulled by under 0.2 eV/Å. One that does neither in 1.6 ps or 700 steps, or that nears the slab's next image, counts as not leaving. One that is clear counts as leaving if it has energy to spare. That is its kinetic energy along the normal, less the binding that remains and the numerical drift of the total energy, of which a hot molecule, or one with atoms that weren't kicked, is charged only its rise's share. The binding comes from the slab and the fragment calculated apart, each neutral and as it stands. Kicks are tried until one that takes it off and one that doesn't lie within 6%. That assumes that a stronger kick never does less, which can fail where the atom runs into others or can take them with it. Where that seemed likely, a weaker kick was tried too.", "limits": "This is one site and one direction, and counts only the first flight. What leaves is taken to be neutral, and the electrons stay in their lowest state that was found. Their total spin is free to change, which a real flight may be too quick for, and would then cost more. There are no vibrations, which would spread the threshold, and no spin–orbit coupling, which would lower it for a heavy open-shell atom. It isn't the ion energy at which sputtering begins, since an ion passes on only part of its energy, and that has to be turned outwards.", "check_against_measurements": "Three thresholds in r²SCAN were checked against electron-beam damage. A threshold's largest part is the energy to free an atom, which was checked by 24 elements' cohesive energies, without zero-point or spin–orbit terms. In r²SCAN those are a mean of 0.36 eV (6%) off, and the differences between elements 0.51 eV (25%), of which 94% have the right sign. The three thresholds meet the marks that were set beforehand, and those differences miss theirs, of 20%. Neither check has a surface of this sort, so it's unchecked.", "slab": "Ga₃₀As₃₀H₂₄O₁₂, over 135 Å². The slab was cut from the bulk crystal, with 5 atomic layers and the same ending on its back. That and the lowest 2 atomic layers are held. The best arrangements from annealing with the learned potential PET-MAD-S were at most 0.01 eV lower in DFT. Its lattice is r²SCAN+rVV10's, from our DFT code. Its free atoms were relaxed in r²SCAN in VASP, to a largest force of 0.04 eV/Å.", "threshold_in_r²SCAN": {"eV": 8.43, "between_eV": [8.197, 8.669], "found": "as the middle of those two kicks, to within 2.8%", "the_As_leaves_just_above_it_as": "AsH", "ratio_to_the_frozen_removal_energy": 1.58}, "the_kicked_atoms": {"about": "In r²SCAN, before the kick. Bonds are judged by distance, up to 1.25 times the covalent radii's sum, but none is counted between a compound's cations, and only one for an H on a non-metal. Bader's charges scatter by about 0.1 e between like atoms.", "kicked_mass_Da": 75.9, "depth_of_the_As_under_the_highest_atom_Å": 2.08, "bonds_to_the_rest_Å": {"As–Ga": [2.44, 2.44, 2.46]}, "bonds_within_the_group_Å": {"As–H": [1.51]}, "Bader_charges_e": {"the_kicked_As": -0.29, "the_whole_group": -0.44, "mean_of_the_atoms_that_hold_it": {"Ga": 0.97}}, "the_slab's_gap_on_these_k_points_eV": 2.63}, "frozen_removal_energy": {"about": "The energy to take the kicked atoms far away with every atom frozen, theirs and the slab's, as single points on the r²SCAN structure. The slab and the free atoms are each neutral, and each the lowest that a few starting spins led to. The other methods start from r²SCAN's electronic states, and only rVV10 has long-range dispersion. Nothing relaxes, so it's more than a desorption energy.", "eV": {"r²SCAN": 5.34, "r²SCAN+rVV10": 5.56, "PBEsol": 5.43, "RPBE": 4.35, "HSE06": 5.32}, "the_methods": "agree that it costs energy", "spread_eV": 1.21, "spread_%_of_r²SCAN's": 22.6, "moments_in_r²SCAN_μB": {"free AsH": 2, "the slab that is left": 0.0}}, "trials_in_r²SCAN": [{"kick_eV": 7.77, "outcome": "the As turned back", "after_fs": 254, "steps_calculated": 263, "highest_rise_of_the_group's_centre_Å": 3.0, "gained_by_changes_of_spin_state_eV": 0.01, "drift_of_the_total_energy_%_of_the_kick": 3.0}, {"kick_eV": 8.197, "outcome": "the As turned back", "after_fs": 258, "steps_calculated": 267, "highest_rise_of_the_group's_centre_Å": 3.24, "gained_by_changes_of_spin_state_eV": 0.06, "drift_of_the_total_energy_%_of_the_kick": 2.8}, {"kick_eV": 8.669, "outcome": "AsH leaves", "after_fs": 198, "steps_calculated": 159, "highest_rise_of_the_group's_centre_Å": 4.75, "kinetic_energy_along_the_normal_eV": 0.98, "binding_that_remains_eV": 0.09, "spare_eV": 0.84, "gained_by_changes_of_spin_state_eV": 0.03, "drift_of_the_total_energy_%_of_the_kick": 1.8}, {"kick_eV": 9.712, "outcome": "AsH leaves", "after_fs": 144, "steps_calculated": 139, "highest_rise_of_the_group's_centre_Å": 4.47, "kinetic_energy_along_the_normal_eV": 2.03, "binding_that_remains_eV": 0.06, "spare_eV": 1.93, "gained_by_changes_of_spin_state_eV": 0.07, "drift_of_the_total_energy_%_of_the_kick": 1.1}], "the_slowest_flight_that_left": {"about": "In r²SCAN, after the kick of 8.669 eV. The rise, the kinetic energy and the pull are along the normal, for the centre of mass of the kicked atoms with any ligands that hung on them, less any that have broken away. Their moment is that within the PAW spheres, which hold only part of it.", "columns": ["fs", "rise_Å", "kinetic_energy_eV", "the_cell's_potential_energy_eV", "pull_back_eV_per_Å", "moment_μB"], "rows": [[11.8, 0.54, 7.9, 0.77, 2.46, 0.0], [23.8, 1.06, 6.38, 2.21, 3.34, 0.0], [35.8, 1.51, 4.86, 3.5, 3.19, 0.0], [51.66, 2.02, 3.54, 3.85, 2.36, 0.0], [69.79, 2.51, 2.26, 4.98, 2.6, 0.0], [93.94, 3.03, 1.47, 6.07, 1.1, 0.62], [120.49, 3.51, 1.14, 6.26, 0.57, 0.7], [151.02, 4.01, 1.02, 6.54, 0.01, 0.83], [182.52, 4.52, 1.0, 6.18, 0.12, 0.82]], "hardest_pull_eV_per_Å": 3.41, "at_a_rise_of_Å": 1.23, "as_AsH_comes_clear": {"angle_from_the_normal_deg": 24, "kinetic_energy_of_its_sideways_motion_eV": 0.2, "kinetic_energy_of_its_rotation_and_vibration_eV": 0.22, "kinetic_energy_of_the_slab_eV": 1.26, "largest_move_of_an_atom_of_the_slab_Å": 0.89}}, "tests_of_the_method": {"The frozen removal energy in r²SCAN on a Γ-centred 3×3 mesh": {"eV": 5.34, "difference_eV": 0.0, "difference_%": 0.1}}, "structure": {"about": "In Å, with atoms counted from 0.", "cell": [[11.98, 0.0, 0.0], [0.0, 11.295, 0.0], [0.0, 0.0, 26.0]], "symbols": ["Ga", "Ga", "Ga", "Ga", "Ga", "Ga", "As", "As", "As", "As", "As", "As", "Ga", "Ga", "Ga", "Ga", "Ga", "Ga", "As", "As", "As", "As", "As", "As", "Ga", "Ga", "Ga", "Ga", "Ga", "Ga", "As", "As", "As", "As", "As", "As", "Ga", "Ga", "Ga", "Ga", "Ga", "Ga", "As", "As", "As", "As", "As", "As", "Ga", "Ga", "Ga", "Ga", "Ga", "Ga", "As", "As", "As", "As", "As", "As", "O", "H", "O", "H", "O", "H", "O", "H", "O", "H", "O", "H", "H", "H", "H", "H", "H", "H", "O", "H", "O", "H", "O", "H", "O", "H", "O", "H", "O", "H", "H", "H", "H", "H", "H", "H"], "positions": [[7.994, 11.256, 3.94], [7.993, 5.608, 3.94], [0.006, 11.257, 3.94], [0.007, 5.608, 3.942], [3.999, 11.257, 3.94], [4.0, 5.609, 3.94], [9.991, 1.36, 4.066], [9.991, 7.006, 4.065], [2.003, 1.36, 4.065], [2.004, 7.007, 4.065], [5.998, 1.359, 4.064], [5.997, 7.007, 4.065], [9.982, 2.848, 6.015], [9.983, 8.494, 6.014], [1.995, 2.848, 6.015], [1.995, 8.494, 6.015], [5.989, 2.847, 6.014], [5.989, 8.495, 6.014], [0.0, 4.254, 5.992], [-0.001, 9.901, 5.988], [3.993, 4.253, 5.988], [3.993, 9.901, 5.988], [7.986, 4.253, 5.988], [7.987, 9.9, 5.988], [0.0, 5.642, 8.012], [0.0, -0.006, 8.01], [3.993, 5.641, 8.01], [3.993, -0.006, 8.01], [7.986, 5.641, 8.01], [7.987, -0.007, 8.01], [1.997, 7.058, 7.994], [1.997, 1.411, 7.994], [5.99, 7.059, 7.994], [5.99, 1.411, 7.994], [9.983, 7.058, 7.994], [9.984, 1.41, 7.994], [1.998, 8.486, 9.972], [1.997, 2.838, 9.972], [5.991, 8.487, 9.972], [5.99, 2.838, 9.972], [9.984, 8.486, 9.972], [9.984, 2.838, 9.972], [3.994, 9.9, 10.023], [3.994, 4.252, 10.023], [7.988, 9.9, 10.023], [7.988, 4.251, 10.022], [0.001, 9.899, 10.022], [0.001, 4.252, 10.024], [3.997, 11.268, 12.081], [3.997, 5.62, 12.08], [7.99, 11.267, 12.08], [7.99, 5.618, 12.078], [0.003, 11.265, 12.079], [0.004, 5.618, 12.081], [5.996, 1.364, 11.939], [5.996, 7.011, 11.938], [9.989, 1.363, 11.938], [9.989, 7.01, 11.939], [2.002, 1.363, 11.939], [2.002, 7.012, 11.939], [3.87, 10.172, 13.53], [4.706, 10.087, 14.008], [3.868, 4.524, 13.529], [4.701, 4.445, 14.012], [7.857, 10.17, 13.528], [8.69, 10.083, 14.009], [7.857, 4.521, 13.526], [8.688, 4.442, 14.014], [11.852, 10.165, 13.525], [0.7, 10.095, 14.018], [11.857, 4.522, 13.529], [0.709, 4.449, 14.017], [6.024, 2.278, 13.136], [6.024, 7.923, 13.136], [10.017, 2.275, 13.136], [10.015, 7.921, 13.137], [2.026, 2.276, 13.137], [2.028, 7.924, 13.136], [7.857, 10.155, 2.505], [8.676, 10.107, 2.001], [7.853, 4.507, 2.505], [8.671, 4.458, 2.0], [11.848, 10.156, 2.504], [0.688, 10.106, 2.002], [11.853, 4.505, 2.507], [0.693, 4.458, 2.005], [3.858, 10.156, 2.504], [4.677, 10.106, 2.0], [3.862, 4.509, 2.504], [4.682, 4.457, 2.003], [10.014, 2.266, 2.864], [10.016, 7.911, 2.863], [2.028, 2.266, 2.864], [2.027, 7.912, 2.863], [6.022, 2.264, 2.863], [6.022, 7.912, 2.863]], "held_atoms": [0, 1, 2, 3, 4, 5, 6, 7, 8, 9, 10, 11, 12, 13, 14, 15, 16, 17, 18, 19, 20, 21, 22, 23, 78, 79, 80, 81, 82, 83, 84, 85, 86, 87, 88, 89, 90, 91, 92, 93, 94, 95], "kicked_atoms": [54, 72], "direction_of_the_kick": [0, 0, 1], "moves_of_over_0.2_Å_by_the_end_of_the_trial_at_8.669_eV": {"Ga 36": [0.09, 0.15, 0.13], "Ga 39": [0.01, 0.33, -0.4], "Ga 40": [-0.16, 0.18, 0.12], "As 42": [0.08, 0.21, 0.28], "As 44": [-0.08, 0.29, 0.37], "Ga 48": [0.17, -0.07, 0.43], "Ga 50": [-0.35, 0.02, 0.82], "As 54": [0.14, -0.95, 4.77], "As 56": [-0.14, 0.04, 0.24], "As 58": [0.09, 0.02, 0.19], "O 60": [-0.29, -0.01, 0.43], "H 61": [-0.34, -0.05, 0.5], "O 62": [-0.15, 0.07, 0.13], "H 63": [-0.24, 0.17, 0.27], "O 64": [0.59, -0.23, 0.36], "H 65": [0.53, 0.15, 0.4], "O 66": [0.13, 0.12, 0.2], "H 67": [0.19, 0.08, 0.09], "O 68": [0.33, -0.02, 0.01], "H 69": [0.45, -0.03, -0.27], "H 72": [1.64, -1.46, 3.73], "H 74": [0.28, 0.21, 0.01]}}, "run_times": ["r²SCAN relaxation in VASP (96 atoms): 1,461 s on 32 vCPUs (AMD EPYC).", "single point in VASP (r²SCAN), 6 runs (94 to 96 atoms): 302 to 991 s each on 32 vCPUs (AMD EPYC, Intel Xeon).", "single points of a free atom or molecule in VASP, in several spin states (r²SCAN), 3 runs (2 atoms): 70 to 91 s each on 16 vCPUs (AMD EPYC, Intel Xeon).", "a leg of a r²SCAN trajectory in VASP, 29 runs (96 atoms): 456 to 5,418 s each on 32 vCPUs (AMD EPYC, Intel Xeon).", "single points in VASP (r²SCAN, r²SCAN+rVV10, PBEsol, RPBE), 2 runs (94 to 96 atoms): 545 to 691 s each on 32 vCPUs (AMD EPYC).", "single points of a free atom or molecule in VASP, in several spin states (r²SCAN, r²SCAN+rVV10, PBEsol, RPBE) (2 atoms): 117 s on 16 vCPUs (Intel Xeon).", "r²SCAN single point in VASP, with Bader's charges by critic2 (96 atoms): 241 s on 32 vCPUs (AMD EPYC).", "single points in VASP (r²SCAN, HSE06), 2 runs (94 to 96 atoms): 3,554 to 4,390 s each on 32 vCPUs (AMD EPYC, Intel Xeon).", "single points of a free atom or molecule in VASP, in several spin states (r²SCAN, HSE06) (2 atoms): 79 s on 16 vCPUs (AMD EPYC)."]}